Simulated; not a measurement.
{"formula": "MgCd2(PO4)2", "space_group": "P-1", "property": "spin–orbit splittings at the band edges", "method": {"name": "r²SCAN with spin–orbit coupling", "program": "dft", "known_error": "In our tests on 11 semiconductors with no atom heavier than tellurium, r²SCAN's split-off energies were typically 5% under the measured ones (in Carrier and Wei, arXiv:cond-mat/0403409), while its gaps are usually too narrow, and its spin splittings have had only one test against measurement (Sakano et al., arXiv:1205.3005)."}, "notes": ["The bands, and so the gap, were made self-consistent with spin–orbit coupling, with no atom moved.", "The crystal has an inversion, which with time reversal keeps every level twofold, so no band's spins are split.", "Coordinates of k are in the reciprocal axes of the conventional cell.", "The remaining notes are on the crystal's structure and ground state.", "The gap in r²SCAN is typically 20 to 30% too narrow, by our tests."], "values": {"r²SCAN_gap_without_the_coupling_eV": 3.71, "r²SCAN_gap_with_the_coupling_eV": 3.71, "valence_top_at": "near k = (0.33, 0.23, 0.42)", "conduction_bottom_at": "Γ", "valence_spin_splitting_meV": 0, "valence_spin_splitting_coefficient_α_eV_Å": 0, "conduction_spin_splitting_meV": 0, "conduction_spin_splitting_coefficient_α_eV_Å": 0}, "structure": {"cell": {"a": 4.832, "b": 5.586, "c": 6.66, "alpha": 74.23, "beta": 84.3, "gamma": 70.25}, "sites": [["Mg", "1a", 0, 0, 0], ["Cd", "2i", 0.2892, 0.284, 0.3212], ["P", "2i", 0.3704, 0.3205, 0.7908], ["O", "2i", 0.2099, 0.6036, 0.6714], ["O", "2i", 0.2249, 0.2369, 0.0031], ["O", "2i", 0.3111, 0.697, 0.1732], ["O", "2i", 0.3598, 0.1245, 0.6663]], "relaxed_in": "r²SCAN", "starting_structure": "a calculated one from the Open Quantum Materials Database"}, "ground_state": {"method": "r²SCAN", "program": "dft", "energy_above_hull_meV_per_atom": 32, "magnetic_order": "none"}, "notes_on_the_results": {"notes": ["Without the coupling, neither edge is a threefold level that lies clear of the other bands, so no split-off energy is given."]}, "run_times": {"this_property": ["r²SCAN+SOC single point with band energies (13 atoms, 60 k-points, with a search for the band edges over many further k-points): 13 s on 16 vCPUs (Intel Xeon)."]}}